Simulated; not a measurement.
{"formula": "Mn3PtO8", "space_group": "R-3m", "property": "band gap and magnetic moments under pressure", "method": {"name": "r²SCAN+U+rVV10 (U = 1.7 eV on Mn), from cells of slightly less and more volume with the shape and atoms relaxed, at 0 K", "program": "dft", "known_error": "In our tests of r²SCAN on nine mostly stiff crystals without moments, the gap's dE/d ln V was on average 1.0 eV from the measured one and its dE/dP 7 meV per GPa, though a soft crystal's error per GPa can be many times that, and those tests say nothing of a magnet's slopes."}, "notes": ["Its molecules, chains or layers are only weakly bound to one another, so the modulus, and any slope per GPa, is rough.", "The slopes leave out spin–orbit coupling, which can change them.", "The remaining notes are on the crystal's structure and ground state.", "In our tests on oxides, the gap in r²SCAN with a U missed measured ones by 0.5 eV on average, and was about as often too wide as too narrow.", "With spin–orbit coupling a gap in r²SCAN+U+rVV10 is usually too narrow, so it needn't be nearer the real one than the gap without.", "r²SCAN+U+rVV10 can choose the wrong magnetic order, or give one to a crystal that really has none."], "caution": "Some of these results are doubtful; see the notes after them.", "values": {"gap_slope_with_pressure_meV_per_GPa": -18.3, "gap_slope_with_log_volume_eV": 0.88, "least_direct_gap_slope_with_log_volume_eV": 0.76, "log_moment_slope_with_log_volume": 0.12, "hydrostatic_bulk_modulus_GPa": 48.4}, "structure": {"cell": {"a": 5.857, "c": 13.121}, "sites": [["Mn", "9d", 0.5, 0, 0.5], ["Pt", "3b", 0, 0, 0.5], ["O", "6c", 0, 0, 0.2385], ["O", "18h", 0.1597, 0.8403, 0.0939]], "relaxed_in": "r²SCAN+U+rVV10 (U = 1.7 eV on Mn)", "starting_structure": "a calculated one from the Alexandria database"}, "ground_state": {"method": "r²SCAN+U+rVV10", "program": "dft", "energy_above_hull_meV_per_atom": 98, "band_gap_eV": 1.42, "band_gap_with_spin_orbit_eV": 1.31, "magnetic_order": "ferromagnetic", "kind_of_order_is_decided_in_this_method": false}, "notes_on_the_results": {"notes": ["With 2% less and more volume (steps of 0.02 in ln V), and the shape and atoms relaxed, in the same magnetic order, the pressure changes by +1.09 and −0.85 GPa, which is a bulk modulus of 48.4 GPa. Each 1% of volume changes a by 0.05% and c by 0.89%.", "The r²SCAN+U+rVV10 gap changes by −17 meV when squeezed and by +18 meV when stretched, so dE/d ln V is 0.88 eV and dE/dP is −18.3 meV per GPa.", "The least direct gap changes by −15 meV when squeezed and by +16 meV when stretched, so its dE/d ln V is 0.76 eV and its dE/dP is −15.7 meV per GPa.", "The integral of the spin density's size, which is 0.86 μB per atom, changes by −0.24% when squeezed and by +0.23% when stretched, so d ln m/d ln V is 0.12. The net moment doesn't change.", "A slope of under 1 eV in the volume is within the method's error, so even its sign is unsure.", "The remaining notes are on the crystal's structure and ground state.", "The magnetic order is undecided, since the lowest states are too close to rank with confidence.", "The gap depends on the order: in r²SCAN+U+rVV10 and on the same k-points, another state, with opposed spins and no net moment, has a gap that is 0.33 eV wider."]}, "run_times": {"this_property": ["r²SCAN+U+rVV10 relaxation in a fixed cell, 5 runs (12 atoms, 7×7×7 k-mesh, spin-polarised): from 11 s (2 steps) to 19 s (4 steps) on 16 vCPUs (AMD EPYC), summing to 70 s.", "r²SCAN+U+rVV10 single point with band energies, 3 runs (12 atoms, 7×7×7 k-mesh, spin-polarised): from 9 s (bands at 45 k-points) to 11 s (bands at 44 k-points) on 16 vCPUs (AMD EPYC), summing to 30 s.", "Together these used 27 vCPU-minutes."]}}